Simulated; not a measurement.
{"formula": "Na2DySbTe4", "space_group": "P2/m", "property": "relaxed structure and formation energy", "method": {"name": "r²SCAN+rVV10", "program": "our DFT code"}, "notes": ["A learned potential took the relaxation's first steps, and DFT finished it. No distortion of lower symmetry was looked for, except any that an order of spins or orbitals brings, so the crystal may be unstable against one.", "The values with spin–orbit coupling rest on a further run, with no atom moved. All the others leave it out. In our tests on six compounds, our DFT code and VASP differed by 0.01 eV per atom on average in the coupling's effect on the formation energy.", "The hull is built from a list of measured and predicted phases of these elements, in the same method. Most of those were relaxed by a learned potential and then loosely by DFT, which in a few left the potential's cell as it was.", "A label such as Na1 counts that element's sites, in the structure's order.", "The formation energy is relative to bcc Na, hcp Dy (taken without spin, though weak 5d moments would lower that metal by about 20 meV per atom in r²SCAN with 4f frozen), rhombohedral Sb and trigonal Te.", "Our list of phases has no other structure of this formula, so none was compared.", "Dy is calculated as trivalent, with its 4f electrons held in the core, so their moment and levels are left out. Its PAW file is pslibrary's, regenerated with an added f projector that was set by agreement with VASP.", "Holding 4f in the core leaves false steps in formation energy from one lanthanide to the next. The energy above the hull mostly cancels these steps. A frozen 4f shell overstates the lanthanides' contraction. In our r²SCAN tests against measured cells, insulators' volumes were typically 2% too large with Pr or Nd and 1 to 2% too small with Dy to Tm, against 0.5% too large with Y, La or Lu.", "The gap in r²SCAN+rVV10 is typically 20 to 30% too narrow, by our tests.", "Its values with spin–orbit coupling are our DFT code's without it, plus the changes that VASP finds in r²SCAN, since our DFT code can't add it with our PAW files that hold 4f electrons in the core."], "values": {"formation_energy_eV_per_atom": -1.045, "energy_above_hull_meV_per_atom": 5, "band_gap_eV": 1.2, "gap_is_direct": false, "least_direct_gap_eV": 1.47, "density_g_per_cm3": 5.61, "volume_Å3_per_atom": 31.09, "magnetic_order_without_4f_moments": "none", "formation_energy_with_spin_orbit_eV_per_atom": -1.031, "band_gap_with_spin_orbit_eV": 1.12, "least_direct_gap_with_spin_orbit_eV": 1.28, "dimensions_of_bonding": 3, "is_polar": false, "nearest_neighbours_Å": {"Sb–Te": 3.07, "Dy–Te": 3.08, "Na–Te": 3.21}, "neighbours": {"Na1": "6 Te at 3.22 Å [NaTe₆ octahedron, angles 86 to 94°]", "Na2": "6 Te (2 at 3.21 and 4 at 3.22 Å) [NaTe₆ octahedron, angles 86 to 94°]", "Dy": "6 Te at 3.08 Å [DyTe₆ octahedron]", "Sb": "6 Te (2 at 3.07 and 4 at 3.08 Å) [SbTe₆ octahedron]", "Te1": "1 Sb at 3.07 Å, 2 Dy at 3.08 Å and 3 Na at 3.22 Å", "Te2": "2 Sb at 3.08 Å, 1 Dy at 3.08 Å and 3 Na (1 at 3.21 and 2 at 3.22 Å)"}, "lowest_mixture_of_other_formulas": [{"formula": "NaDyTe2", "space_group": "R-3m", "share_of_atoms": 0.5, "formation_energy_eV_per_atom": -1.569, "structure_is_by_analogy": true}, {"formula": "NaSbTe2", "space_group": "R-3m", "share_of_atoms": 0.5, "formation_energy_eV_per_atom": -0.532, "structure_is_from": "the Materials Project"}], "energy_above_that_mixture_meV_per_atom": 5}, "structure": {"cell": {"a": 7.645, "b": 4.387, "c": 7.832, "beta": 108.74}, "sites": [["Na", "1a", 0, 0, 0], ["Na", "1e", 0.5, 0.5, 0], ["Dy", "1f", 0, 0.5, 0.5], ["Sb", "1g", 0.5, 0, 0.5], ["Te", "2m", 0.2456, 0, 0.7335], ["Te", "2n", 0.2557, 0.5, 0.2659]], "relaxed_in": "r²SCAN+rVV10", "before_relaxation": {"source": "a calculated one from the Alexandria database", "space_group": "P2/m", "cell": {"a": 7.723, "b": 4.434, "c": 7.971, "beta": 108.68}, "sites": [["Na", "1a", 0, 0, 0], ["Na", "1e", 0.5, 0.5, 0], ["Dy", "1f", 0, 0.5, 0.5], ["Sb", "1g", 0.5, 0, 0.5], ["Te", "2m", 0.2445, 0, 0.7299], ["Te", "2n", 0.2567, 0.5, 0.2696]]}}, "notes_on_the_results": {"notes": ["Through its 6 Te, Na1 shares edges with 6 Na, 4 Dy and 2 Sb, and corners with 6 Sb. Through its 6 Te, Na2 shares edges with 6 Na, 2 Dy and 4 Sb, and corners with 6 Dy. Through its 6 Te, Dy shares edges with 6 Na, 2 Dy and 4 Sb, and corners with 6 Na. Through its 6 Te, Sb shares edges with 6 Na, 4 Dy and 2 Sb, and corners with 6 Na.", "No moments survive from a start with parallel spins.", "The band gap is indirect, from the zone-boundary point k = (0, 0.5, 0) to the zone-boundary point k = (0.5, 0, 0). The least direct gap lies at the zone-boundary point k = (0.5, 0, 0). Here k is in the reciprocal axes of the conventional cell.", "In VASP's r²SCAN, the gap with spin–orbit coupling is 1.14 eV, against 1.22 eV without it."], "on_the_method": {"known_error": "On compounds with a large volume per atom in our tests, it missed measured formation enthalpies by 0.06 eV per atom and volumes by 1.7% on average. Its competing phases and elements may have used any of our builds. Put on one zero, their energies agreed within 0.13 meV per atom in nine of ten, but about one magnetic run in fifty ended in another state."}}, "run_times": {"relaxation_and_ground_state": ["The learned potential PET-OMat, first guess at the structure, which DFT may not use (8 atoms): 6 s on 4 vCPUs (AMD EPYC).", "Our DFT code, r²SCAN+rVV10 single point, 2 runs (8 atoms): 22 s (144 k-points) and 31 s (36 k-points, spin-polarised) on 4 vCPUs (Intel Xeon).", "Our DFT code, r²SCAN+rVV10 relaxation (8 atoms, 36 k-points, 5 steps): 22 s on 4 vCPUs (Intel Xeon).", "Our DFT code, r²SCAN+rVV10 single point with band energies (8 atoms, 36 k-points, bands at 109 k-points): 9 s on 16 vCPUs (Intel Xeon).", "Our DFT code, r²SCAN+rVV10 single point with band energies, 2 runs (8 atoms, 36 k-points): 18 s (bands at 10 k-points) and 24 s (bands at 52 k-points) on 4 vCPUs (Intel Xeon)."]}}